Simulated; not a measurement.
{"formula": "Rb3Sc2PuSe6", "space_group": "C2/m", "property": "effective masses", "method": {"name": "r²SCAN+rVV10 without spin–orbit coupling or phonons, as the bare bands' conductivity masses, averaged over each edge's carriers at 300 K", "program": "The DFT code and BoltzTraP2 26.3.1"}, "notes": ["A carrier's mass is the harmonic mean over directions.", "The distance to the next band is the least at one k-point, among the states within 0.1 eV of the edge.", "A density-of-states mass is that of one band with both spins which would hold as many carriers.", "The moments are held in their order, which a real crystal may have lost at 300 K. Another order, even of nearly the same energy, can halve or double a heavy mass.", "Values are capped at 50 mₑ. A heavier mass is only rough, and the interpolation's noise can make it far too light.", "In reality an actinide's 5f bands are much changed by spin–orbit coupling and by correlation, which are left out, so the figures for any edge that is made of them are only a rough guide.", "Coordinates of k are in the reciprocal axes of the conventional cell.", "The remaining notes are on the crystal's structure and ground state.", "A partly filled 5f shell has several states in r²SCAN, and a calculation can end in one that is up to 0.1 eV per atom above the lowest, with another gap and another ranking of the magnetic orders.", "r²SCAN puts the filled 5f levels of plutonium too high and the empty ones too low, so the real gap may be much wider than r²SCAN's.", "With spin–orbit coupling a gap in r²SCAN+rVV10 is usually too narrow, so it needn't be nearer the real one than the gap without.", "r²SCAN+rVV10 can choose the wrong magnetic order, or give one to a crystal that really has none."], "caution": "Some of these results are doubtful; see the notes after them.", "values": {"electron_mass_mₑ": 11, "electron_masses_by_direction_mₑ": {"at 2° from a": 5.8, "along b": 10, "at 2° from the normal to the ab plane": "over 50"}, "electron_density_of_states_mass_mₑ": 6.8, "effective_density_of_conduction_states_at_300_K_per_cm3": 4.5e+20, "conduction_bottom_at": "zone-boundary point k = (0, 1, 0.5)", "distance_to_the_next_conduction_band_of_its_spin_eV": 0.05, "distance_to_the_conduction_bottom_of_the_other_spin_eV": 0.34, "hole_mass_mₑ": 14, "hole_masses_by_direction_mₑ": {"along b": 7.0, "along a": 14, "normal to the ab plane": "over 50"}, "hole_density_of_states_mass_mₑ": 5.3, "effective_density_of_valence_states_at_300_K_per_cm3": 3.1e+20, "valence_top_at": "Γ", "distance_to_the_next_valence_band_of_its_spin_eV": 0.0, "distance_to_the_valence_top_of_the_other_spin_eV": 0.89}, "structure": {"cell": {"a": 7.097, "b": 12.36, "c": 8.2, "beta": 106.92}, "sites": [["Rb", "2a", 0, 0, 0], ["Rb", "4g", 0, 0.3376, 0], ["Sc", "4h", 0, 0.1671, 0.5], ["Pu", "2d", 0, 0.5, 0.5], ["Se", "4i", 0.2132, 0, 0.6901], ["Se", "8j", 0.2388, 0.3244, 0.6917]], "relaxed_in": "r²SCAN+rVV10", "starting_structure": "a calculated one from the Alexandria database"}, "ground_state": {"method": "r²SCAN+rVV10", "program": "dft", "energy_above_hull_meV_per_atom": 10, "magnetic_order": "ferromagnetic", "kind_of_order_is_decided_in_this_method": false}, "notes_on_the_results": {"notes": ["Electrons, whose edge lies at the zone-boundary point k = (0, 1, 0.5): 5.75 mₑ at 2° from a, 10.5 along b and 87 at 2° from the normal to the ab plane, with a harmonic mean of 10.7. Their density-of-states mass, that of one band with both spins which would hold as many carriers as all their valleys do, is 6.80 mₑ. At the edge's own wavevector, the next band of its spin lies 0.15 eV higher. Among the states within 0.1 eV of the edge, that vertical distance falls to about 0.05 eV. The other spin's edge lies about 0.34 eV higher.", "Holes, whose edge lies at Γ: 6.99 mₑ along b, 14.5 along a and 210 normal to the ab plane, with a harmonic mean of 13.8. Their density-of-states mass, that of one band with both spins which would hold as many carriers as all their valleys do, is 5.31 mₑ. At the edge's own wavevector, the next band of its spin lies 0.06 eV lower. Among the states within 0.1 eV of the edge, that vertical distance falls to zero. The other spin's edge lies about 0.89 eV lower.", "HSE06 puts the conduction bottom at zone-boundary point k = (0, 1, 0), so the electrons' masses may differ from these.", "The gap of these bands, 0.91 eV, is well under HSE06's, 1.99, so their edges may be other states than the real ones, or have other shapes.", "A check of the slopes at some points suggests that the interpolation makes the holes about 10% too heavy.", "The remaining notes are on the crystal's structure and ground state.", "The ground state's moments on plutonium are the spins alone, without the orbital moments that spin–orbit coupling brings. The real moments on plutonium, and their order, may be quite different, or they may vanish.", "The magnetic order is undecided, since the lowest states are too close to rank with confidence. The spins lie 7.1 Å or more apart and hardly couple, so they would be paramagnetic at all but the lowest temperatures.", "The gap depends on the order: in r²SCAN+rVV10 and on the same k-points, another state, with opposed spins and no net moment, has a gap that is 0.09 eV wider."], "on_the_method": {"known_error": "We have no test on magnets or on bands as narrow as its electrons' and holes', whose masses depend strongly on the functional, and whose real carriers often hop as small polarons."}}, "run_times": {"this_property": ["r²SCAN+rVV10 single point with band energies, 5 runs (12 atoms, 144 k-points, spin-polarised): from 2.0 min to 4.1 min (both of those: bands at 320 k-points) on 16 vCPUs, summing to 14 min.", "BoltzTraP2, band interpolation and Boltzmann transport (12 atoms, 9 bands, 575 irreducible k-points): 6 s on 4 vCPUs (Intel Xeon).", "Together these used 3.8 vCPU-hours."]}}